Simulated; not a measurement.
{"material": "amorphous Ta₀.₈Zr₀.₂O₂.₄ on GaN", "family": "amorphous insulators on GaN and silicon carbide", "design": {"channel": "GaN", "host": "Ta", "guest": "Zr", "share": 0.2, "nitrogen": 0}, "what": "one periodic stack of amorphous Ta₀.₈Zr₀.₂O₂.₄ and GaN(0001), with two interfaces", "formula": "Ga120Ta24Zr6H18N120O81", "method": "Quenched from the melt with the learned potential PET-MAD, and partly relaxed in r²SCAN with the channel's inner planes held. The barriers use this stack's line-up, HSE06 edges for the channel, and dielectric-dependent PBE0 edges for the vibrating glass. The channel is two mirrored halves, whose backs are capped with hydrogen and face each other across a gap.", "check_against_measurements": {"summary": "Barriers for holes were compared with 18 photoemission values from three groups, mostly of simple oxides on GaN. A change of insulator within one group's values was 0.63 eV off, against 1.03 eV for predicting no change, but among the metal oxides alone it was hardly better than predicting no change. Barriers for electrons failed the same check (1.6 eV off, no better than no change), and oxynitrides, the interface's own dipole and the other properties are unchecked.", "properties": {"barrier for holes": {"bar": "missed, with an error in a change of 0.63 eV, where 0.5 was allowed and predicting no change gives 1.03", "least_change_taken_as_resolved": "0.65 eV"}}, "failed": {"barrier for electrons": "an error in a change of 1.63 eV, against a bar of 0.50 and 1.60 for predicting no change"}}, "known_limit": "Against 12 measured cases on GaN and SiC, ten of this method's conduction edges were within about 0.8 eV, as often high as low. MgO's was about 3 eV too low, and that of an oxide of Al and Ti 1.5 eV too high. So a change in the barrier for electrons between insulators was no better than predicting none.", "caveats": ["By our own rule, a cell is partly crystallised if its cations' strongest Bragg peak is over half a perfect crystal's. Glassy ones have 0.15 to 0.4 of it, and some lie between.", "The hybrid's gaps of these glasses can miss those of real films by about 2 eV either way. Silica's is 9.9 eV against a measured 8.9 (Afanas'ev and Stesmans, 2000), and MgO's barriers on GaN are 2.3 eV for holes and 0.1 for electrons, against a measured 1.2 and 2.8 (Supardan and colleagues, 2019)."], "against_photoemission": "This very pair wasn't compared. In the check's Ta₂O₅ on GaN, the insulator's conduction edge over the channel's valence edge is 0.78 eV above one group's measured value, and the barrier for holes is 0.44 eV above one group's measured value. This design may miss by another amount.", "quench_ps": 13.8, "partly_crystallised": false, "strongest_bragg_peak_of_the_cations": 0.277, "barriers_ev": {"electrons": 1.527, "holes": 0.882}, "r2scan_gap_at_one_k_point_ev": 2.38, "largest_force_left_ev_angstrom": 0.082, "structure_from_learned_potential": {"lattice_angstrom": [[9.567, 5.524, 0.0], [-9.567, 5.524, 0.0], [0.0, 0.0, 45.814]], "sites_fractional": [["Ga", 0.996, 0.5036, 0.6096], ["Ga", 0.1639, 0.8367, 0.6131], ["Ga", 0.9937, 0.9991, 0.6131], ["Ga", 0.153, 0.332, 0.6144], ["Ga", 0.3316, 0.6666, 0.6123], ["Ga", 0.3252, 0.1655, 0.6109], ["Ga", 0.4974, 0.4997, 0.6125], ["Ga", 0.6658, 0.8343, 0.6125], ["Ga", 0.4963, 0.0022, 0.6119], ["Ga", 0.6583, 0.3306, 0.6114], ["Ga", 0.8281, 0.6673, 0.6123], ["Ga", 0.8254, 0.1639, 0.6089], ["N", 0.1666, 0.6708, 0.5986], ["N", 0.3284, 0.9993, 0.5979], ["N", 0.158, 0.168, 0.5991], ["N", 0.3271, 0.496, 0.5999], ["N", 0.4989, 0.8352, 0.5993], ["N", 0.4924, 0.3314, 0.5979], ["N", 0.6625, 0.6668, 0.598], ["N", 0.8304, 0.9988, 0.5975], ["N", 0.659, 0.1669, 0.5968], ["N", 0.825, 0.4997, 0.5982], ["N", 0.9956, 0.8328, 0.5986], ["N", 0.9927, 0.3353, 0.5968], ["Ga", 0.1673, 0.668, 0.5558], ["Ga", 0.3326, 0.9996, 0.5556], ["Ga", 0.1649, 0.167, 0.5562], ["Ga", 0.3323, 0.4987, 0.5565], ["Ga", 0.5005, 0.8339, 0.5562], ["Ga", 0.499, 0.3331, 0.5556], ["Ga", 0.6664, 0.6667, 0.5558], ["Ga", 0.8334, 0.9993, 0.5554], ["Ga", 0.6654, 0.1668, 0.555], ["Ga", 0.8318, 0.4999, 0.5555], ["Ga", 0.9996, 0.8334, 0.556], ["Ga", 0.9999, 0.3336, 0.5551], ["N", 0.0, 0.5, 0.5418], ["N", 0.1667, 0.8333, 0.5418], ["N", 0.0, 0.0, 0.5418], ["N", 0.1667, 0.3333, 0.5418], ["N", 0.3333, 0.6667, 0.5418], ["N", 0.3333, 0.1667, 0.5418], ["N", 0.5, 0.5, 0.5418], ["N", 0.6667, 0.8333, 0.5418], ["N", 0.5, 0.0, 0.5418], ["N", 0.6667, 0.3333, 0.5418], ["N", 0.8333, 0.6667, 0.5418], ["N", 0.8333, 0.1667, 0.5418], ["Ga", 0.0, 0.5, 0.499], ["Ga", 0.1667, 0.8333, 0.499], ["Ga", 0.0, 0.0, 0.499], ["Ga", 0.1667, 0.3333, 0.499], ["Ga", 0.3333, 0.6667, 0.499], ["Ga", 0.3333, 0.1667, 0.499], ["Ga", 0.5, 0.5, 0.499], ["Ga", 0.6667, 0.8333, 0.499], ["Ga", 0.5, 0.0, 0.499], ["Ga", 0.6667, 0.3333, 0.499], ["Ga", 0.8333, 0.6667, 0.499], ["Ga", 0.8333, 0.1667, 0.499], ["N", 0.1667, 0.6667, 0.4851], ["N", 0.3333, 1.0, 0.4851], ["N", 0.1667, 0.1667, 0.4851], ["N", 0.3333, 0.5, 0.4851], ["N", 0.5, 0.8333, 0.4851], ["N", 0.5, 0.3333, 0.4851], ["N", 0.6667, 0.6667, 0.4851], ["N", 0.8333, 1.0, 0.4851], ["N", 0.6667, 0.1667, 0.4851], ["N", 0.8333, 0.5, 0.4851], ["N", 0.0, 0.8333, 0.4851], ["N", 1.0, 0.3333, 0.4851], ["Ga", 0.1667, 0.6667, 0.4424], ["Ga", 0.3333, 1.0, 0.4424], ["Ga", 0.1667, 0.1667, 0.4424], ["Ga", 0.3333, 0.5, 0.4424], ["Ga", 0.5, 0.8333, 0.4424], ["Ga", 0.5, 0.3333, 0.4424], ["Ga", 0.6667, 0.6667, 0.4424], ["Ga", 0.8333, 1.0, 0.4424], ["Ga", 0.6667, 0.1667, 0.4424], ["Ga", 0.8333, 0.5, 0.4424], ["Ga", 0.0, 0.8333, 0.4424], ["Ga", 1.0, 0.3333, 0.4424], ["N", 0.0, 0.5, 0.4284], ["N", 0.1667, 0.8333, 0.4284], ["N", 0.0, 0.0, 0.4284], ["N", 0.1667, 0.3333, 0.4284], ["N", 0.3333, 0.6667, 0.4284], ["N", 0.3333, 0.1667, 0.4284], ["N", 0.5, 0.5, 0.4284], ["N", 0.6667, 0.8333, 0.4284], ["N", 0.5, 0.0, 0.4284], ["N", 0.6667, 0.3333, 0.4284], ["N", 0.8333, 0.6667, 0.4284], ["N", 0.8333, 0.1667, 0.4284], ["Ga", 0.0, 0.5, 0.3857], ["Ga", 0.1667, 0.8333, 0.3857], ["Ga", 0.0, 0.0, 0.3857], ["Ga", 0.1667, 0.3333, 0.3857], ["Ga", 0.3333, 0.6667, 0.3857], ["Ga", 0.3333, 0.1667, 0.3857], ["Ga", 0.5, 0.5, 0.3857], ["Ga", 0.6667, 0.8333, 0.3857], ["Ga", 0.5, 0.0, 0.3857], ["Ga", 0.6667, 0.3333, 0.3857], ["Ga", 0.8333, 0.6667, 0.3857], ["Ga", 0.8333, 0.1667, 0.3857], ["N", 0.1667, 0.6667, 0.3717], ["N", 0.3333, 1.0, 0.3717], ["N", 0.1667, 0.1667, 0.3717], ["N", 0.3333, 0.5, 0.3717], ["N", 0.5, 0.8333, 0.3717], ["N", 0.5, 0.3333, 0.3717], ["N", 0.6667, 0.6667, 0.3717], ["N", 0.8333, 1.0, 0.3717], ["N", 0.6667, 0.1667, 0.3717], ["N", 0.8333, 0.5, 0.3717], ["N", 0.0, 0.8333, 0.3717], ["N", 1.0, 0.3333, 0.3717], ["H", 0.3333, 1.0, 0.3494], ["H", 0.1667, 0.1667, 0.3494], ["H", 0.3333, 0.5, 0.3494], ["H", 0.5, 0.8333, 0.3494], ["H", 0.6667, 0.6667, 0.3494], ["H", 0.6667, 0.1667, 0.3494], ["H", 0.8333, 0.5, 0.3494], ["H", 0.0, 0.8333, 0.3494], ["H", 1.0, 0.3333, 0.3494], ["Ga", 0.0032, 0.496, 0.9976], ["Ga", 0.1684, 0.8333, 0.0069], ["Ga", 0.0062, 0.0021, 0.9993], ["Ga", 0.1695, 0.3333, 0.0008], ["Ga", 0.3366, 0.6667, 0.0017], ["Ga", 0.3368, 0.1729, 0.0031], ["Ga", 0.5068, 0.5017, 0.999], ["Ga", 0.6705, 0.833, 0.9996], ["Ga", 0.5122, 0.0022, 0.9995], ["Ga", 0.6677, 0.3364, 0.9995], ["Ga", 0.834, 0.666, 0.9996], ["Ga", 0.8413, 0.1712, 0.0003], ["N", 0.1679, 0.6656, 0.014], ["N", 0.3398, 0.0015, 0.0122], ["N", 0.1678, 0.1668, 0.0154], ["N", 0.3394, 0.5015, 0.0135], ["N", 0.5041, 0.8345, 0.0146], ["N", 0.5059, 0.3378, 0.0156], ["N", 0.6697, 0.6682, 0.0144], ["N", 0.8372, 0.0004, 0.0129], ["N", 0.6712, 0.1704, 0.0139], ["N", 0.8385, 0.501, 0.0126], ["N", 0.0013, 0.8324, 0.0144], ["N", 0.0047, 0.3357, 0.0152], ["Ga", 0.166, 0.6641, 0.0572], ["Ga", 0.3362, 0.0017, 0.0571], ["Ga", 0.166, 0.1668, 0.0572], ["Ga", 0.3346, 0.4995, 0.0564], ["Ga", 0.5013, 0.8338, 0.0568], ["Ga", 0.5021, 0.3354, 0.0573], ["Ga", 0.6665, 0.6666, 0.0565], ["Ga", 0.8337, 0.0001, 0.056], ["Ga", 0.6678, 0.1678, 0.0564], ["Ga", 0.8343, 0.4999, 0.0557], ["Ga", 0.9981, 0.8331, 0.0573], ["Ga", 0.0005, 0.3337, 0.0568], ["N", 0.0, 0.5, 0.0707], ["N", 0.1667, 0.8333, 0.0707], ["N", 0.0, 0.0, 0.0707], ["N", 0.1667, 0.3333, 0.0707], ["N", 0.3333, 0.6667, 0.0707], ["N", 0.3333, 0.1667, 0.0707], ["N", 0.5, 0.5, 0.0707], ["N", 0.6667, 0.8333, 0.0707], ["N", 0.5, 0.0, 0.0707], ["N", 0.6667, 0.3333, 0.0707], ["N", 0.8333, 0.6667, 0.0707], ["N", 0.8333, 0.1667, 0.0707], ["Ga", 0.0, 0.5, 0.1134], ["Ga", 0.1667, 0.8333, 0.1134], ["Ga", 0.0, 0.0, 0.1134], ["Ga", 0.1667, 0.3333, 0.1134], ["Ga", 0.3333, 0.6667, 0.1134], ["Ga", 0.3333, 0.1667, 0.1134], ["Ga", 0.5, 0.5, 0.1134], ["Ga", 0.6667, 0.8333, 0.1134], ["Ga", 0.5, 0.0, 0.1134], ["Ga", 0.6667, 0.3333, 0.1134], ["Ga", 0.8333, 0.6667, 0.1134], ["Ga", 0.8333, 0.1667, 0.1134], ["N", 0.1667, 0.6667, 0.1274], ["N", 0.3333, 1.0, 0.1274], ["N", 0.1667, 0.1667, 0.1274], ["N", 0.3333, 0.5, 0.1274], ["N", 0.5, 0.8333, 0.1274], ["N", 0.5, 0.3333, 0.1274], ["N", 0.6667, 0.6667, 0.1274], ["N", 0.8333, 1.0, 0.1274], ["N", 0.6667, 0.1667, 0.1274], ["N", 0.8333, 0.5, 0.1274], ["N", 0.0, 0.8333, 0.1274], ["N", 1.0, 0.3333, 0.1274], ["Ga", 0.1667, 0.6667, 0.1701], ["Ga", 0.3333, 1.0, 0.1701], ["Ga", 0.1667, 0.1667, 0.1701], ["Ga", 0.3333, 0.5, 0.1701], ["Ga", 0.5, 0.8333, 0.1701], ["Ga", 0.5, 0.3333, 0.1701], ["Ga", 0.6667, 0.6667, 0.1701], ["Ga", 0.8333, 1.0, 0.1701], ["Ga", 0.6667, 0.1667, 0.1701], ["Ga", 0.8333, 0.5, 0.1701], ["Ga", 0.0, 0.8333, 0.1701], ["Ga", 1.0, 0.3333, 0.1701], ["N", 0.0, 0.5, 0.184], ["N", 0.1667, 0.8333, 0.184], ["N", 0.0, 0.0, 0.184], ["N", 0.1667, 0.3333, 0.184], ["N", 0.3333, 0.6667, 0.184], ["N", 0.3333, 0.1667, 0.184], ["N", 0.5, 0.5, 0.184], ["N", 0.6667, 0.8333, 0.184], ["N", 0.5, 0.0, 0.184], ["N", 0.6667, 0.3333, 0.184], ["N", 0.8333, 0.6667, 0.184], ["N", 0.8333, 0.1667, 0.184], ["Ga", 0.0, 0.5, 0.2268], ["Ga", 0.1667, 0.8333, 0.2268], ["Ga", 0.0, 0.0, 0.2268], ["Ga", 0.1667, 0.3333, 0.2268], ["Ga", 0.3333, 0.6667, 0.2268], ["Ga", 0.3333, 0.1667, 0.2268], ["Ga", 0.5, 0.5, 0.2268], ["Ga", 0.6667, 0.8333, 0.2268], ["Ga", 0.5, 0.0, 0.2268], ["Ga", 0.6667, 0.3333, 0.2268], ["Ga", 0.8333, 0.6667, 0.2268], ["Ga", 0.8333, 0.1667, 0.2268], ["N", 0.1667, 0.6667, 0.2407], ["N", 0.3333, 1.0, 0.2407], ["N", 0.1667, 0.1667, 0.2407], ["N", 0.3333, 0.5, 0.2407], ["N", 0.5, 0.8333, 0.2407], ["N", 0.5, 0.3333, 0.2407], ["N", 0.6667, 0.6667, 0.2407], ["N", 0.8333, 1.0, 0.2407], ["N", 0.6667, 0.1667, 0.2407], ["N", 0.8333, 0.5, 0.2407], ["N", 0.0, 0.8333, 0.2407], ["N", 1.0, 0.3333, 0.2407], ["H", 0.3333, 1.0, 0.263], ["H", 0.1667, 0.1667, 0.263], ["H", 0.3333, 0.5, 0.263], ["H", 0.5, 0.8333, 0.263], ["H", 0.6667, 0.6667, 0.263], ["H", 0.6667, 0.1667, 0.263], ["H", 0.8333, 0.5, 0.263], ["H", 0.0, 0.8333, 0.263], ["H", 1.0, 0.3333, 0.263], ["Ta", 0.4188, 0.1675, 0.825], ["O", 0.1752, 0.4795, 0.7425], ["O", 0.6449, 0.9475, 0.7622], ["O", 0.6364, 0.3244, 0.6525], ["O", 0.6791, 0.0994, 0.8969], ["Ta", 0.8257, 0.8404, 0.6796], ["Ta", 0.3427, 0.0266, 0.9007], ["O", 0.3555, 0.2206, 0.965], ["O", 0.7295, 0.5608, 0.8167], ["O", 0.3867, 0.0531, 0.8618], ["O", 0.2625, 0.3784, 0.8584], ["O", 0.3005, 0.298, 0.742], ["Zr", 0.7064, 0.2004, 0.9362], ["O", 0.7584, 0.1259, 0.8386], ["O", 0.3101, 0.9458, 0.8119], ["O", 0.8184, 0.4709, 0.7609], ["Zr", 0.9245, 0.3169, 0.6691], ["O", 0.1682, 0.7716, 0.8557], ["O", 0.5712, 0.1728, 0.8068], ["O", 0.3493, 0.6675, 0.6522], ["O", 0.5986, 0.4934, 0.7553], ["O", 0.7029, 0.8332, 0.6517], ["O", 0.3409, 0.0521, 0.6997], ["O", 0.032, 0.4916, 0.9589], ["O", 0.8303, 0.4959, 0.6962], ["Ta", 0.5244, 0.1616, 0.6795], ["O", 0.9604, 0.2941, 0.7118], ["O", 0.5237, 0.6964, 0.9138], ["O", 0.1679, 0.3419, 0.9616], ["O", 0.6943, 0.6592, 0.7003], ["O", 0.0049, 0.8407, 0.6974], ["Ta", 0.4862, 0.8172, 0.9378], ["Zr", 0.6701, 0.0702, 0.8001], ["Ta", 0.1553, 0.8676, 0.7845], ["O", 0.2619, 0.4164, 0.79], ["Ta", 0.0628, 0.3703, 0.9332], ["O", 0.4882, 0.7546, 0.7094], ["Zr", 0.045, 0.0253, 0.9198], ["O", 0.5163, 0.3287, 0.8471], ["O", 0.82, 0.6802, 0.9604], ["Ta", 0.481, 0.3127, 0.7467], ["O", 0.494, 0.0307, 0.6516], ["Ta", 0.7792, 0.6046, 0.7774], ["O", 0.8434, 0.8416, 0.9134], ["O", 0.283, 0.4465, 0.6964], ["Ta", 0.0978, 0.2043, 0.8501], ["O", 0.7586, 0.382, 0.8638], ["O", 0.8555, 0.2009, 0.9609], ["Ta", 0.3368, 0.7848, 0.837], ["Ta", 0.174, 0.0173, 0.6791], ["Ta", 0.1348, 0.2927, 0.7214], ["O", 0.5617, 0.0013, 0.9595], ["Ta", 0.7045, 0.684, 0.9314], ["O", 0.682, 0.1903, 0.6988], ["Ta", 0.6793, 0.5109, 0.8596], ["O", 0.4061, 0.2565, 0.7864], ["O", 0.0916, 0.3263, 0.6521], ["O", 0.1683, 0.6537, 0.6987], ["O", 0.0564, 0.1924, 0.756], ["Ta", 0.4688, 0.3259, 0.9354], ["O", 0.5755, 0.2141, 0.7469], ["Ta", 0.041, 0.8367, 0.8597], ["O", 0.5391, 0.5026, 0.9589], ["Ta", 0.3725, 0.5307, 0.8837], ["O", 0.9887, 0.9765, 0.6539], ["Zr", 0.01, 0.6656, 0.6804], ["O", 0.0285, 0.1912, 0.9149], ["O", 0.3987, 0.4108, 0.9101], ["O", 0.2381, 0.1653, 0.8253], ["O", 0.4562, 0.6735, 0.7625], ["O", 0.9683, 0.7342, 0.7722], ["O", 0.6743, 0.5298, 0.906], ["O", 0.39, 0.8913, 0.9149], ["O", 0.5163, 0.1938, 0.9154], ["O", 0.7826, 0.9193, 0.711], ["O", 0.2993, 0.142, 0.6508], ["O", 0.2254, 0.7461, 0.7679], ["O", 0.0388, 0.9963, 0.9612], ["O", 0.2077, 0.4942, 0.908], ["O", 0.1366, 0.9002, 0.8995], ["O", 0.8819, 0.335, 0.9119], ["O", 0.9856, 0.5119, 0.6499], ["O", 0.2464, 0.6264, 0.8147], ["Ta", 0.8045, 0.2428, 0.8716], ["O", 0.525, 0.3392, 0.7017], ["O", 0.6447, 0.323, 0.9591], ["Ta", 0.3219, 0.6287, 0.6912], ["O", 0.3777, 0.6982, 0.8675], ["O", 0.8131, 0.2145, 0.7723], ["O", 0.2744, 0.1451, 0.9145], ["O", 0.7988, 0.1546, 0.648], ["O", 0.7379, 0.7489, 0.7636], ["Ta", 0.2736, 0.5967, 0.7732], ["Ta", 0.2004, 0.228, 0.7848], ["O", 0.8672, 0.6826, 0.8644], ["O", 0.1497, 0.8434, 0.6536], ["O", 0.0383, 0.023, 0.8673], ["Ta", 0.661, 0.4999, 0.6789], ["O", 0.3475, 0.7013, 0.9618], ["O", 0.0476, 0.8665, 0.8197], ["O", 0.5475, 0.5714, 0.8625], ["O", 0.0371, 0.1824, 0.8119], ["O", 0.5107, 0.8862, 0.8193], ["O", 0.1832, 0.03, 0.7683], ["Ta", 0.6342, 0.8072, 0.741], ["O", 0.9912, 0.2825, 0.8638], ["Zr", 0.7886, 0.3012, 0.7395], ["O", 0.5397, 0.5057, 0.6514], ["O", 0.1295, 0.1424, 0.6988], ["O", 0.6462, 0.8087, 0.9592], ["O", 0.8315, 0.664, 0.654]]}, "structure_after_r2scan": {"lattice_angstrom": [[9.567, 5.524, 0.0], [-9.567, 5.524, 0.0], [0.0, 0.0, 45.814]], "sites_fractional": [["Ga", 0.9973, 0.503, 0.6094], ["Ga", 0.1642, 0.8354, 0.6132], ["Ga", 0.9937, 0.9975, 0.6134], ["Ga", 0.1541, 0.3315, 0.6146], ["Ga", 0.3322, 0.6653, 0.612], ["Ga", 0.3257, 0.1642, 0.6114], ["Ga", 0.4981, 0.4983, 0.6127], ["Ga", 0.666, 0.8326, 0.6127], ["Ga", 0.4961, 0.0003, 0.612], ["Ga", 0.6585, 0.3283, 0.6115], ["Ga", 0.8287, 0.6658, 0.6124], ["Ga", 0.8257, 0.1638, 0.6093], ["N", 0.1677, 0.6705, 0.5984], ["N", 0.3286, 0.9985, 0.598], ["N", 0.1585, 0.1665, 0.5994], ["N", 0.3282, 0.4949, 0.5998], ["N", 0.4997, 0.8341, 0.5992], ["N", 0.493, 0.33, 0.5981], ["N", 0.6632, 0.6655, 0.5981], ["N", 0.8307, 0.9983, 0.5979], ["N", 0.6587, 0.165, 0.5969], ["N", 0.8252, 0.498, 0.5983], ["N", 0.9958, 0.8317, 0.5987], ["N", 0.9937, 0.3344, 0.5968], ["Ga", 0.1676, 0.6682, 0.5557], ["Ga", 0.3327, 0.9996, 0.5558], ["Ga", 0.165, 0.167, 0.5564], ["Ga", 0.3323, 0.4984, 0.5566], ["Ga", 0.5006, 0.8339, 0.5562], ["Ga", 0.499, 0.333, 0.5558], ["Ga", 0.6664, 0.6666, 0.5559], ["Ga", 0.8334, 0.9993, 0.5556], ["Ga", 0.6653, 0.1666, 0.5551], ["Ga", 0.8316, 0.4998, 0.5556], ["Ga", 0.9996, 0.8332, 0.5561], ["Ga", 1.0, 0.3335, 0.5551], ["N", 0.0, 0.5, 0.5418], ["N", 0.1667, 0.8333, 0.5418], ["N", 0.0, 0.0, 0.5418], ["N", 0.1667, 0.3333, 0.5418], ["N", 0.3333, 0.6667, 0.5418], ["N", 0.3333, 0.1667, 0.5418], ["N", 0.5, 0.5, 0.5418], ["N", 0.6667, 0.8333, 0.5418], ["N", 0.5, 0.0, 0.5418], ["N", 0.6667, 0.3333, 0.5418], ["N", 0.8333, 0.6667, 0.5418], ["N", 0.8333, 0.1667, 0.5418], ["Ga", 0.0, 0.5, 0.499], ["Ga", 0.1667, 0.8333, 0.499], ["Ga", 0.0, 0.0, 0.499], ["Ga", 0.1667, 0.3333, 0.499], ["Ga", 0.3333, 0.6667, 0.499], ["Ga", 0.3333, 0.1667, 0.499], ["Ga", 0.5, 0.5, 0.499], ["Ga", 0.6667, 0.8333, 0.499], ["Ga", 0.5, 0.0, 0.499], ["Ga", 0.6667, 0.3333, 0.499], ["Ga", 0.8333, 0.6667, 0.499], ["Ga", 0.8333, 0.1667, 0.499], ["N", 0.1667, 0.6667, 0.4851], ["N", 0.3333, 1.0, 0.4851], ["N", 0.1667, 0.1667, 0.4851], ["N", 0.3333, 0.5, 0.4851], ["N", 0.5, 0.8333, 0.4851], ["N", 0.5, 0.3333, 0.4851], ["N", 0.6667, 0.6667, 0.4851], ["N", 0.8333, 1.0, 0.4851], ["N", 0.6667, 0.1667, 0.4851], ["N", 0.8333, 0.5, 0.4851], ["N", 0.0, 0.8333, 0.4851], ["N", 1.0, 0.3333, 0.4851], ["Ga", 0.1667, 0.6667, 0.4424], ["Ga", 0.3333, 1.0, 0.4424], ["Ga", 0.1667, 0.1667, 0.4424], ["Ga", 0.3333, 0.5, 0.4424], ["Ga", 0.5, 0.8333, 0.4424], ["Ga", 0.5, 0.3333, 0.4424], ["Ga", 0.6667, 0.6667, 0.4424], ["Ga", 0.8333, 1.0, 0.4424], ["Ga", 0.6667, 0.1667, 0.4424], ["Ga", 0.8333, 0.5, 0.4424], ["Ga", 0.0, 0.8333, 0.4424], ["Ga", 1.0, 0.3333, 0.4424], ["N", 0.0, 0.5, 0.4284], ["N", 0.1667, 0.8333, 0.4284], ["N", 0.0, 0.0, 0.4284], ["N", 0.1667, 0.3333, 0.4284], ["N", 0.3333, 0.6667, 0.4284], ["N", 0.3333, 0.1667, 0.4284], ["N", 0.5, 0.5, 0.4284], ["N", 0.6667, 0.8333, 0.4284], ["N", 0.5, 0.0, 0.4284], ["N", 0.6667, 0.3333, 0.4284], ["N", 0.8333, 0.6667, 0.4284], ["N", 0.8333, 0.1667, 0.4284], ["Ga", 0.0, 0.5, 0.3857], ["Ga", 0.1667, 0.8333, 0.3857], ["Ga", 0.0, 0.0, 0.3857], ["Ga", 0.1667, 0.3333, 0.3857], ["Ga", 0.3333, 0.6667, 0.3857], ["Ga", 0.3333, 0.1667, 0.3857], ["Ga", 0.5, 0.5, 0.3857], ["Ga", 0.6667, 0.8333, 0.3857], ["Ga", 0.5, 0.0, 0.3857], ["Ga", 0.6667, 0.3333, 0.3857], ["Ga", 0.8333, 0.6667, 0.3857], ["Ga", 0.8333, 0.1667, 0.3857], ["N", 0.1667, 0.6667, 0.3717], ["N", 0.3333, 1.0, 0.3717], ["N", 0.1667, 0.1667, 0.3717], ["N", 0.3333, 0.5, 0.3717], ["N", 0.5, 0.8333, 0.3717], ["N", 0.5, 0.3333, 0.3717], ["N", 0.6667, 0.6667, 0.3717], ["N", 0.8333, 1.0, 0.3717], ["N", 0.6667, 0.1667, 0.3717], ["N", 0.8333, 0.5, 0.3717], ["N", 0.0, 0.8333, 0.3717], ["N", 1.0, 0.3333, 0.3717], ["H", 0.3333, 1.0, 0.3494], ["H", 0.1667, 0.1667, 0.3494], ["H", 0.3333, 0.5, 0.3494], ["H", 0.5, 0.8333, 0.3494], ["H", 0.6667, 0.6667, 0.3494], ["H", 0.6667, 0.1667, 0.3494], ["H", 0.8333, 0.5, 0.3494], ["H", 0.0, 0.8333, 0.3494], ["H", 1.0, 0.3333, 0.3494], ["Ga", 0.0043, 0.496, 0.9977], ["Ga", 0.1693, 0.8338, 0.0064], ["Ga", 0.0075, 0.0023, 0.9992], ["Ga", 0.1706, 0.3334, 0.0007], ["Ga", 0.3378, 0.667, 0.0015], ["Ga", 0.3378, 0.1731, 0.0028], ["Ga", 0.508, 0.5013, 0.9989], ["Ga", 0.6714, 0.8327, 0.9995], ["Ga", 0.5136, 0.0018, 0.9994], ["Ga", 0.6685, 0.336, 0.9995], ["Ga", 0.835, 0.6662, 0.9996], ["Ga", 0.8425, 0.171, 0.0002], ["N", 0.1693, 0.6662, 0.0138], ["N", 0.3412, 0.0016, 0.0123], ["N", 0.1693, 0.1671, 0.0154], ["N", 0.3407, 0.5019, 0.0135], ["N", 0.5054, 0.8344, 0.0146], ["N", 0.5068, 0.3378, 0.0156], ["N", 0.6706, 0.6679, 0.0144], ["N", 0.8382, 0.0001, 0.0129], ["N", 0.6724, 0.1702, 0.0139], ["N", 0.8394, 0.501, 0.0126], ["N", 0.0023, 0.8324, 0.0145], ["N", 0.0059, 0.3356, 0.0153], ["Ga", 0.1661, 0.6642, 0.0571], ["Ga", 0.3363, 0.0017, 0.0569], ["Ga", 0.166, 0.1669, 0.0571], ["Ga", 0.3348, 0.4996, 0.0562], ["Ga", 0.5014, 0.8338, 0.0567], ["Ga", 0.5021, 0.3354, 0.0571], ["Ga", 0.6665, 0.6666, 0.0564], ["Ga", 0.8337, 0.0001, 0.0559], ["Ga", 0.6679, 0.1679, 0.0563], ["Ga", 0.8342, 0.4999, 0.0556], ["Ga", 0.9982, 0.8331, 0.0572], ["Ga", 0.0006, 0.3337, 0.0568], ["N", 0.0, 0.5, 0.0707], ["N", 0.1667, 0.8333, 0.0707], ["N", 0.0, 0.0, 0.0707], ["N", 0.1667, 0.3333, 0.0707], ["N", 0.3333, 0.6667, 0.0707], ["N", 0.3333, 0.1667, 0.0707], ["N", 0.5, 0.5, 0.0707], ["N", 0.6667, 0.8333, 0.0707], ["N", 0.5, 0.0, 0.0707], ["N", 0.6667, 0.3333, 0.0707], ["N", 0.8333, 0.6667, 0.0707], ["N", 0.8333, 0.1667, 0.0707], ["Ga", 0.0, 0.5, 0.1134], ["Ga", 0.1667, 0.8333, 0.1134], ["Ga", 0.0, 0.0, 0.1134], ["Ga", 0.1667, 0.3333, 0.1134], ["Ga", 0.3333, 0.6667, 0.1134], ["Ga", 0.3333, 0.1667, 0.1134], ["Ga", 0.5, 0.5, 0.1134], ["Ga", 0.6667, 0.8333, 0.1134], ["Ga", 0.5, 0.0, 0.1134], ["Ga", 0.6667, 0.3333, 0.1134], ["Ga", 0.8333, 0.6667, 0.1134], ["Ga", 0.8333, 0.1667, 0.1134], ["N", 0.1667, 0.6667, 0.1274], ["N", 0.3333, 1.0, 0.1274], ["N", 0.1667, 0.1667, 0.1274], ["N", 0.3333, 0.5, 0.1274], ["N", 0.5, 0.8333, 0.1274], ["N", 0.5, 0.3333, 0.1274], ["N", 0.6667, 0.6667, 0.1274], ["N", 0.8333, 1.0, 0.1274], ["N", 0.6667, 0.1667, 0.1274], ["N", 0.8333, 0.5, 0.1274], ["N", 0.0, 0.8333, 0.1274], ["N", 1.0, 0.3333, 0.1274], ["Ga", 0.1667, 0.6667, 0.1701], ["Ga", 0.3333, 1.0, 0.1701], ["Ga", 0.1667, 0.1667, 0.1701], ["Ga", 0.3333, 0.5, 0.1701], ["Ga", 0.5, 0.8333, 0.1701], ["Ga", 0.5, 0.3333, 0.1701], ["Ga", 0.6667, 0.6667, 0.1701], ["Ga", 0.8333, 1.0, 0.1701], ["Ga", 0.6667, 0.1667, 0.1701], ["Ga", 0.8333, 0.5, 0.1701], ["Ga", 0.0, 0.8333, 0.1701], ["Ga", 1.0, 0.3333, 0.1701], ["N", 0.0, 0.5, 0.184], ["N", 0.1667, 0.8333, 0.184], ["N", 0.0, 0.0, 0.184], ["N", 0.1667, 0.3333, 0.184], ["N", 0.3333, 0.6667, 0.184], ["N", 0.3333, 0.1667, 0.184], ["N", 0.5, 0.5, 0.184], ["N", 0.6667, 0.8333, 0.184], ["N", 0.5, 0.0, 0.184], ["N", 0.6667, 0.3333, 0.184], ["N", 0.8333, 0.6667, 0.184], ["N", 0.8333, 0.1667, 0.184], ["Ga", 0.0, 0.5, 0.2268], ["Ga", 0.1667, 0.8333, 0.2268], ["Ga", 0.0, 0.0, 0.2268], ["Ga", 0.1667, 0.3333, 0.2268], ["Ga", 0.3333, 0.6667, 0.2268], ["Ga", 0.3333, 0.1667, 0.2268], ["Ga", 0.5, 0.5, 0.2268], ["Ga", 0.6667, 0.8333, 0.2268], ["Ga", 0.5, 0.0, 0.2268], ["Ga", 0.6667, 0.3333, 0.2268], ["Ga", 0.8333, 0.6667, 0.2268], ["Ga", 0.8333, 0.1667, 0.2268], ["N", 0.1667, 0.6667, 0.2407], ["N", 0.3333, 1.0, 0.2407], ["N", 0.1667, 0.1667, 0.2407], ["N", 0.3333, 0.5, 0.2407], ["N", 0.5, 0.8333, 0.2407], ["N", 0.5, 0.3333, 0.2407], ["N", 0.6667, 0.6667, 0.2407], ["N", 0.8333, 1.0, 0.2407], ["N", 0.6667, 0.1667, 0.2407], ["N", 0.8333, 0.5, 0.2407], ["N", 0.0, 0.8333, 0.2407], ["N", 1.0, 0.3333, 0.2407], ["H", 0.3333, 1.0, 0.263], ["H", 0.1667, 0.1667, 0.263], ["H", 0.3333, 0.5, 0.263], ["H", 0.5, 0.8333, 0.263], ["H", 0.6667, 0.6667, 0.263], ["H", 0.6667, 0.1667, 0.263], ["H", 0.8333, 0.5, 0.263], ["H", 0.0, 0.8333, 0.263], ["H", 1.0, 0.3333, 0.263], ["Ta", 0.4178, 0.1619, 0.8253], ["O", 0.1615, 0.4679, 0.7448], ["O", 0.6411, 0.9416, 0.7623], ["O", 0.6346, 0.3191, 0.6526], ["O", 0.6827, 0.0946, 0.8976], ["Ta", 0.8228, 0.834, 0.6798], ["Ta", 0.3428, 0.0223, 0.9009], ["O", 0.3567, 0.2161, 0.9646], ["O", 0.7266, 0.5508, 0.817], ["O", 0.387, 0.0461, 0.862], ["O", 0.2617, 0.3759, 0.8589], ["O", 0.2954, 0.2906, 0.7423], ["Zr", 0.7081, 0.1987, 0.9361], ["O", 0.7568, 0.118, 0.8391], ["O", 0.3068, 0.9417, 0.8123], ["O", 0.813, 0.4642, 0.7603], ["Zr", 0.9293, 0.322, 0.6694], ["O", 0.1661, 0.7665, 0.856], ["O", 0.571, 0.1683, 0.8073], ["O", 0.3497, 0.6627, 0.6516], ["O", 0.5917, 0.4859, 0.7559], ["O", 0.7007, 0.829, 0.6519], ["O", 0.3354, 0.0477, 0.7002], ["O", 0.032, 0.4883, 0.959], ["O", 0.8323, 0.486, 0.6948], ["Ta", 0.5174, 0.1548, 0.6794], ["O", 0.9533, 0.2852, 0.712], ["O", 0.5263, 0.6931, 0.9138], ["O", 0.1685, 0.339, 0.9617], ["O", 0.6975, 0.6521, 0.7006], ["O", 0.0042, 0.8384, 0.6973], ["Ta", 0.4891, 0.8154, 0.9376], ["Zr", 0.6685, 0.064, 0.8005], ["Ta", 0.1495, 0.862, 0.7853], ["O", 0.2601, 0.4097, 0.7908], ["Ta", 0.0642, 0.3685, 0.9332], ["O", 0.4883, 0.7501, 0.7092], ["Zr", 0.0472, 0.0232, 0.9197], ["O", 0.5144, 0.3211, 0.8481], ["O", 0.8208, 0.6778, 0.9604], ["Ta", 0.4754, 0.3048, 0.7473], ["O", 0.4911, 0.0241, 0.6517], ["Ta", 0.7741, 0.5964, 0.7777], ["O", 0.8447, 0.8372, 0.9133], ["O", 0.2761, 0.4448, 0.6981], ["Ta", 0.0977, 0.1992, 0.8505], ["O", 0.7581, 0.3754, 0.864], ["O", 0.8561, 0.1973, 0.9609], ["Ta", 0.3339, 0.7796, 0.8373], ["Ta", 0.1705, 0.0156, 0.6793], ["Ta", 0.1281, 0.2874, 0.7227], ["O", 0.5628, 0.9988, 0.9598], ["Ta", 0.7049, 0.6804, 0.9313], ["O", 0.6701, 0.1788, 0.6995], ["Ta", 0.6782, 0.5043, 0.8597], ["O", 0.4026, 0.2503, 0.7871], ["O", 0.0939, 0.328, 0.6522], ["O", 0.1698, 0.6531, 0.6987], ["O", 0.0517, 0.1852, 0.7569], ["Ta", 0.4703, 0.3237, 0.9352], ["O", 0.5695, 0.2062, 0.748], ["Ta", 0.0381, 0.8304, 0.8605], ["O", 0.5401, 0.5003, 0.959], ["Ta", 0.3733, 0.5275, 0.8838], ["O", 0.9871, 0.974, 0.6541], ["Zr", 0.0111, 0.6643, 0.6803], ["O", 0.03, 0.1894, 0.915], ["O", 0.3995, 0.4086, 0.9103], ["O", 0.2377, 0.1629, 0.8264], ["O", 0.4489, 0.6661, 0.7624], ["O", 0.9635, 0.727, 0.7727], ["O", 0.6741, 0.5241, 0.9065], ["O", 0.3902, 0.888, 0.9154], ["O", 0.5166, 0.1896, 0.9154], ["O", 0.7789, 0.9103, 0.7114], ["O", 0.3022, 0.141, 0.6513], ["O", 0.2209, 0.7402, 0.7689], ["O", 0.0404, 0.9944, 0.9612], ["O", 0.2107, 0.4933, 0.9086], ["O", 0.1368, 0.8955, 0.8999], ["O", 0.8831, 0.3325, 0.912], ["O", 0.9925, 0.5158, 0.6495], ["O", 0.2411, 0.6185, 0.8157], ["Ta", 0.8055, 0.2377, 0.8717], ["O", 0.5262, 0.3361, 0.7021], ["O", 0.6459, 0.3205, 0.9593], ["Ta", 0.3222, 0.6271, 0.6907], ["O", 0.379, 0.6955, 0.8676], ["O", 0.8091, 0.2086, 0.7725], ["O", 0.2747, 0.1425, 0.9141], ["O", 0.8, 0.1629, 0.6482], ["O", 0.7322, 0.7413, 0.7643], ["Ta", 0.2674, 0.5907, 0.7741], ["Ta", 0.1978, 0.2227, 0.7856], ["O", 0.8653, 0.6743, 0.8651], ["O", 0.1492, 0.8417, 0.6536], ["O", 0.0378, 0.0181, 0.8681], ["Ta", 0.6607, 0.4924, 0.6788], ["O", 0.3502, 0.6997, 0.9616], ["O", 0.0441, 0.8616, 0.8205], ["O", 0.5483, 0.5668, 0.8627], ["O", 0.0335, 0.1734, 0.8127], ["O", 0.5055, 0.8798, 0.8187], ["O", 0.179, 0.0237, 0.7688], ["Ta", 0.6296, 0.8003, 0.7415], ["O", 0.992, 0.2801, 0.8636], ["Zr", 0.7817, 0.292, 0.7394], ["O", 0.5398, 0.5015, 0.6517], ["O", 0.1254, 0.1394, 0.699], ["O", 0.6482, 0.8071, 0.9592], ["O", 0.832, 0.6607, 0.654]]}, "definitions": "The barrier for holes is the channel's valence edge less the insulator's, and that for electrons is the insulator's conduction edge less the channel's. By our own rule, the glass's valence edge passes over one filled level for every 20 anions, which in oxides usually puts it 0.2 to 0.7 eV under the highest, and with nitrogen can put it further. Its conduction edge passes over up to as many empty levels that are spread over fewer than ten atoms.", "run_times": ["r²SCAN and HSE06 on the channel's crystal (4 atoms): 11 s on 16 vCPUs (Intel Xeon).", "melt, quench and vibrations of the glass with PET-MAD, 6 runs (102 atoms): 1,715 to 2,335 s each on 4 vCPUs (AMD EPYC).", "r²SCAN relaxation of the glass in the DFT code, 6 runs (102 atoms): 155 to 706 s each on 16 vCPUs (AMD EPYC, Intel Xeon).", "levels of the glass in the DFT code, once with HSE06 and twice with dielectric-dependent PBE0, 6 runs (102 atoms): 249 to 494 s each on 16 vCPUs (AMD EPYC, Intel Xeon).", "melt and quench of the insulator on the channel with PET-MAD, 10 runs (279 atoms): 646 to 1,707 s each on 16 vCPUs (AMD EPYC, Intel Xeon).", "r²SCAN relaxation of the stack in the DFT code, 10 runs (369 atoms): 388 to 2,560 s each on 16 vCPUs (AMD EPYC, Intel Xeon)."]}